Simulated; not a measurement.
{"formula": "MoTeO6", "space_group": "R-3", "property": "relaxed structure and formation energy", "method": {"name": "r²SCAN", "program": "dft", "known_error": "On oxides and halides in our tests, it missed measured formation enthalpies by 0.07 eV per atom and volumes by 1% on average. Its competing phases and elements may have used one too. Put on one zero, their energies agreed within 0.13 meV per atom in nine of ten, but about one magnetic run in fifty ended in another state."}, "notes": ["A learned potential took the relaxation's first steps, and DFT finished it. No distortion of lower symmetry was looked for, except any that an order of spins or orbitals brings, so the crystal may be unstable against one.", "The values with spin–orbit coupling rest on a further run, with no atom moved. All the others leave it out.", "The hull is built from a list of measured and predicted phases of these elements, in the same method. Most of those were relaxed by a learned potential and then loosely by DFT, which in a few left the potential's cell as it was.", "In our tests the cohesive energies of 22 transition metals missed by 0.4 eV per atom on average, and a compound carries its elements' errors in proportion.", "The formation energy is relative to bcc Mo, trigonal Te and O₂ molecules.", "The gap in r²SCAN is typically 20 to 30% too narrow, by our tests."], "structure": {"cell": {"a": 5.05, "c": 13.12}, "sites": [["Mo", "3a", 0, 0, 0], ["Te", "3b", 0, 0, 0.5], ["O", "18f", -0.0002, 0.3927, 0.2506]], "relaxed_in": "r²SCAN", "before_relaxation": {"source": "a calculated one from the Alexandria database", "space_group": "R-3", "cell": {"a": 5.145, "c": 13.292}, "sites": [["Mo", "3a", 0, 0, 0], ["Te", "3b", 0, 0, 0.5], ["O", "18f", 0.0005, 0.3943, 0.2505]]}}, "values": {"formation_energy_eV_per_atom": -1.445, "energy_above_hull_meV_per_atom": 56, "cohesive_energy_eV_per_atom": 4.56, "band_gap_eV": 1.99, "gap_is_direct": false, "least_direct_gap_eV": 2.49, "density_g_per_cm3": 5.49, "volume_Å3_per_atom": 12.07, "magnetic_order": "none", "formation_energy_with_spin_orbit_eV_per_atom": -1.435, "band_gap_with_spin_orbit_eV": 1.99, "least_direct_gap_with_spin_orbit_eV": 2.49, "dimensions_of_bonding": 3, "is_polar": false, "nearest_neighbours_Å": {"Mo–O": 1.9, "Te–O": 1.91}, "neighbours": {"Mo": "6 O at 1.90 Å [MoO₆ octahedron]", "Te": "6 O at 1.91 Å [TeO₆ octahedron]", "O": "1 Mo at 1.90 Å and 1 Te at 1.91 Å (Mo–O–Te 147°)"}, "lowest_mixture_of_other_formulas": [{"formula": "MoO3", "space_group": "P2_1/c", "share_of_atoms": 0.5, "formation_energy_eV_per_atom": -2.069, "structure_is_from": "the Materials Project"}, {"formula": "TeO3", "space_group": "R-3c", "share_of_atoms": 0.5, "formation_energy_eV_per_atom": -0.932, "structure_is_from": "the Materials Project"}], "energy_above_that_mixture_meV_per_atom": 56}, "notes_on_the_results": {"notes": ["Through its 6 O, Mo shares corners with 6 Te. Through its 6 O, Te shares corners with 6 Mo.", "The MoO₃ in the mixture lies 28 meV per atom below a measured form, which is in space group Pnma (COD 9014987).", "Another structure of this formula, one built by analogy in space group P2_1/c, lies 4 meV per atom above the crystal, which counts as a tie, and has nearly the same volume.", "The relaxed crystal is itself among the listed phases, one built by analogy.", "No moments survive from a start with parallel spins.", "The band gap is indirect, from Γ to the zone-boundary point k = (0, 0.5, 1). The least direct gap lies at a point near k = (0.02, 0.49, 0.73). Here k is in the reciprocal axes of the conventional cell."]}, "run_times": {"relaxation_and_ground_state": ["The learned potential PET-MAD, first guess at the structure, which DFT may not use (8 atoms): 15 s on 4 vCPUs (AMD EPYC).", "r²SCAN single point, 3 runs (8 atoms): from 4 s (4×4×4 k-mesh) to 8 s (432 k-points) on 4 vCPUs (AMD EPYC), summing to 19 s.", "r²SCAN relaxation (8 atoms, 98 k-points, 6 steps): 6 s on 4 vCPUs (AMD EPYC).", "r²SCAN single point with band energies, 3 runs (8 atoms, 98 k-points): from 4 s (bands at 10 k-points) to 8 s (bands at 90 k-points) on 4 vCPUs (AMD EPYC), summing to 16 s.", "r²SCAN+SOC single point with band energies (8 atoms, 4×4×4 k-mesh, bands at 11 k-points): 7 s on 4 vCPUs (AMD EPYC).", "Together these used 4.2 vCPU-minutes."]}}